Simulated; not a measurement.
{"formula": "NpMn2Si2", "space_group": "I4/mmm", "property": "Bader charges", "method": {"name": "r²SCAN, with Bader's analysis of the density", "program": "our DFT code", "known_error": "In our tests on over 100 crystals, our DFT code's and VASP's mean charges of an element differed by 0.01 e in the median, and by about 0.3 e at most, in perchlorates, where our DFT code's match a calculation with all the electrons."}, "notes": ["A Bader charge is not an oxidation state: in a salt it's usually smaller, and in an alloy it also counts how the atoms share the space.", "Our own script averages the atoms' charges, and gives any maximum of the density on a bond between two like atoms of a non-metal or metalloid to those atoms.", "Electrons between the atoms, as in an electride, count as an atom's unless the density has a maximum there.", "The values leave out spin–orbit coupling.", "The remaining notes are on the crystal's structure and ground state.", "A partly filled 5f shell has several states in r²SCAN, and a calculation can end in one that is up to 0.1 eV per atom above the lowest, with another gap and another ranking of the magnetic orders. In our tests, r²SCAN's volumes for metals with moments on uranium, plutonium or americium ran from 6% too small to 15% too large.", "The ground state's moments on neptunium are the spins alone, without the orbital moments that spin–orbit coupling brings. The real moments on neptunium, and their order, may be quite different, and in many such metals they vanish.", "DFT can miss strong correlation in the 5f bands of neptunium, so the real states at the Fermi level may be quite different.", "r²SCAN can give a metal moments that are too large, or that the real one lacks, and can choose the wrong order.", "r²SCAN's large moments on Mn made several metals' volumes over 5% too large in our tests."], "caution": "The crystal's structure or ground state is in some doubt; see the notes after the results.", "values": {"mean_charges_e": {"Np": 1.38, "Mn": 0.32, "Si": -1.0}, "mean_basin_volumes_Å3": {"Np": 20.8, "Mn": 13.3, "Si": 18.7}}, "structure": {"cell": {"a": 4.029, "c": 10.446}, "sites": [["Np", "2a", 0, 0, 0], ["Mn", "4d", 0, 0.5, 0.25], ["Si", "4e", 0, 0, 0.3867]], "relaxed_in": "r²SCAN", "starting_structure": "a calculated one from the Materials Project"}, "ground_state": {"method": "r²SCAN", "program": "our DFT code", "energy_above_hull_meV_per_atom": 0, "magnetic_order": "antiferromagnetic"}, "notes_on_the_results": {"notes": ["The remaining notes are on the crystal's structure and ground state.", "In its magnetic order, a distortion strains the crystal by up to 1.5% and shifts atoms by up to 0.04 Å, which is averaged out in the structure that is given."]}, "run_times": {"this_property": ["Our DFT code, r²SCAN single point with Bader charges (10 atoms, 648 k-points, spin-polarised): 45 s on 16 vCPUs (AMD EPYC)."]}}